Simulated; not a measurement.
{"formula": "CuAuGa2O4", "space_group": "P-6m2", "property": "surface energy and band edges", "of": {"face": "(1 0 -1 1)", "terminations": ["Au (out of AuO), with O (out of CuO) at 0.45 Å and Ga at 1.50 Å beneath it as cut", "O, with Cu (out of CuO) at 0.39 Å, Ga at 0.63 Å, O (out of AuO) at 0.79 Å and O at 1.26 Å beneath it as cut"]}, "method": {"name": "r²SCAN on a slab", "program": "dft"}, "notes": ["The cut isn't flat, but goes round some atoms.", "The slab's two sides differ, so its energy and stress are their means, and any pair of numbers is in the order of the terminations.", "The slab is bare and stoichiometric. A learned potential (PET-OMat) chose its cut.", "The values leave out spin–orbit coupling.", "The remaining notes are on the crystal's structure and ground state.", "r²SCAN binds monovalent Cu in oxides too weakly against divalent Cu and the metal, by about 0.1 eV for each Cu atom in our test against measurement. So it makes Cu₂O unstable against CuO and Cu, though the real one is stable.", "r²SCAN puts Cu's and Ag's filled d levels too high, so such a compound's gap is typically 0.8 to 1.5 eV too narrow, and can close."], "caution": "Some of these results are doubtful; see the notes after them.", "values": {"mean_surface_energy_J_per_m2": null, "ionisation_energy_eV": null, "electron_affinity_eV": null}, "structure": {"cell": {"a": 2.986, "c": 11.879}, "sites": [["Cu", "1a", 0, 0, 0], ["Au", "1d", "1/3", "2/3", 0.5], ["Ga", "2i", "2/3", "1/3", 0.2402], ["O", "2g", 0, 0, 0.1556], ["O", "2h", "1/3", "2/3", 0.3236]], "relaxed_in": "r²SCAN", "starting_structure": "a calculated one from the Open Quantum Materials Database", "slab": {"atoms": 56, "thickness_A": 17.7, "surface_cell": {"a": 2.99, "b": 12.25, "gamma": 83.0}}}, "ground_state": {"method": "r²SCAN", "program": "dft", "energy_above_hull_meV_per_atom": 77, "magnetic_order": "none"}, "notes_on_the_results": {"notes": ["As cut, the slab has an electric field inside, from a polar cut or from charge that passes between its sides, and it wasn't relaxed. Another termination of this face needn't have one. Such a field tilts a slab's levels, and makes its energy depend on its thickness. So its figures are unreliable, and none is given as a value.", "The cut breaks 11.0 Ga–O (1.99 Å) and 2.8 Au–O (2.10 Å) bonds per nm², besides 5.5 Au–Au (2.99 Å) contacts, for the two new faces together."], "on_the_method": {"known_error": "None applies, since it gives no value."}}, "run_times": {"this_property": ["The learned potential PET-OMat, first guess at the structure, which DFT may not use (8 atoms): 10 s on 4 vCPUs (AMD EPYC).", "The learned potential PET-OMat, screening and relaxations of candidate slabs, 5 runs (at most 128 atoms): from 72 s (1 face) to 5.0 min (13 faces) on 16 vCPUs, summing to 12 min.", "r²SCAN single point, 18 runs: from 24 s (48 atoms, 30 k-points, cell with vacuum) to 8.9 min (128 atoms, 50 k-points, cell with vacuum) on 16 vCPUs, summing to 52 min.", "r²SCAN single point, 12 runs: from 26 s (8 atoms, 414 k-points) to 5.8 min (8 atoms, 2,907 k-points) on 4 vCPUs (Intel Xeon), summing to 23 min.", "r²SCAN relaxation in a fixed cell, 6 runs (cell with vacuum): from 18 s (32 atoms, 16 k-points, 4 steps) to 5.5 min (128 atoms, 8 k-points, 6 steps) on 16 vCPUs, summing to 8.8 min.", "r²SCAN single point with band energies, 3 runs (cell with vacuum): from 32 s (48 atoms, 30 k-points, bands at 27 k-points) to 15 min (128 atoms, 15 k-points, bands at 22 k-points) on 16 vCPUs, summing to 20 min.", "r²SCAN single point with band energies, 2 runs (8 atoms, bands at 1 k-point): 9 s (243 k-points) and 10 s (300 k-points) on 4 vCPUs (Intel Xeon).", "HSE06 single point with band energies (8 atoms, 243 k-points, bands at 2 k-points): 44 s on 16 vCPUs (Intel Xeon).", "HSE06 single point, 3 runs (cell with vacuum): from 58 s (32 atoms, 12 k-points) to 5.8 min (80 atoms, 6 k-points) on 16 vCPUs, summing to 11 min.", "Together these used 30 vCPU-hours.", "These runs were for 6 cuts of its faces together."]}}